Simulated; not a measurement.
{"formula": "Hf2Pd9Te", "space_group": "P4/mmm", "property": "Bader charges", "method": {"name": "r²SCAN, with Bader's analysis of the density", "program": "our DFT code", "known_error": "In our tests on over 100 crystals, our DFT code's and VASP's mean charges of an element differed by 0.01 e in the median, and by about 0.3 e at most, in perchlorates, where our DFT code's match a calculation with all the electrons."}, "notes": ["Sites are numbered by element in the order of the structure's list, and are given only where an element's atoms differ by 0.05 e or more.", "A Bader charge is not an oxidation state: in a salt it's usually smaller, and in an alloy it also counts how the atoms share the space.", "Our own script averages the atoms' charges, and gives any maximum of the density on a bond between two like atoms of a non-metal or metalloid to those atoms.", "Electrons between the atoms, as in an electride, count as an atom's unless the density has a maximum there.", "The values leave out spin–orbit coupling."], "values": {"mean_charges_e": {"Hf": 1.85, "Pd": -0.43, "Te": 0.12}, "charges_of_unlike_sites_e": {"Pd1": -0.12, "Pd2": -0.59, "Pd3": -0.54, "Pd4": -0.36}, "mean_basin_volumes_Å3": {"Hf": 12.3, "Pd": 16.6, "Te": 20.5}}, "structure": {"cell": {"a": 3.992, "c": 12.186}, "sites": [["Hf", "2g", 0, 0, 0.3353], ["Pd", "1c", 0.5, 0.5, 0], ["Pd", "2e", 0, 0.5, 0.5], ["Pd", "2h", 0.5, 0.5, 0.339], ["Pd", "4i", 0, 0.5, 0.1791], ["Te", "1a", 0, 0, 0]], "relaxed_in": "r²SCAN", "starting_structure": "a calculated one from the Alexandria database"}, "ground_state": {"method": "r²SCAN", "program": "our DFT code", "energy_above_hull_meV_per_atom": 26, "magnetic_order": "none"}, "run_times": {"this_property": ["Our DFT code, r²SCAN single point with Bader charges (12 atoms, 486 k-points): 67 s on 4 vCPUs (Intel Xeon)."]}}